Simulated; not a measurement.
{"formula": "La4Sb2AsSe", "space_group": "P2/m", "property": "Bader charges", "method": {"name": "r²SCAN+rVV10, with Bader's analysis of the density", "program": "our DFT code", "known_error": "In our tests on over 100 crystals, our DFT code's and VASP's mean charges of an element differed by 0.01 e in the median, and by about 0.3 e at most, in perchlorates, where our DFT code's match a calculation with all the electrons."}, "notes": ["A Bader charge is not an oxidation state: in a salt it's usually smaller, and in an alloy it also counts how the atoms share the space.", "Our own script averages the atoms' charges, and gives any maximum of the density on a bond between two like atoms of a non-metal or metalloid to those atoms.", "Electrons between the atoms, as in an electride, count as an atom's unless the density has a maximum there.", "The values leave out spin–orbit coupling."], "values": {"mean_charges_e": {"La": 1.61, "Sb": -1.63, "As": -1.75, "Se": -1.42}, "mean_basin_volumes_Å3": {"La": 23.9, "Sb": 43.0, "As": 36.9, "Se": 35.1}}, "structure": {"cell": {"a": 7.748, "b": 4.478, "c": 7.75, "beta": 109.38}, "sites": [["La", "2m", 0.2422, 0, 0.7372], ["La", "2n", 0.2491, 0.5, 0.26], ["Sb", "1a", 0, 0, 0], ["Sb", "1e", 0.5, 0.5, 0], ["As", "1f", 0, 0.5, 0.5], ["Se", "1g", 0.5, 0, 0.5]], "relaxed_in": "r²SCAN+rVV10", "starting_structure": "a calculated one from the Alexandria database"}, "ground_state": {"method": "r²SCAN+rVV10", "program": "our DFT code", "energy_above_hull_meV_per_atom": 17, "magnetic_order": "none"}, "run_times": {"this_property": ["Our DFT code, r²SCAN+rVV10 single point with Bader charges (8 atoms, 336 k-points): 25 s on 16 vCPUs (AMD EPYC)."]}}